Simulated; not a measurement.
{"formula": "BeSiAsP", "space_group": "Cc", "property": "point defect", "of": {"defect": "Ni on Be's site"}, "method": {"name": "r²SCAN supercell at one k-point, searched from several starting structures in PBEsol, corrected for its size, and set against HSE06's band edges", "program": "VASP 6.6.1, with our DFT code for the band edges and the permittivity, and pydefect 0.10.1 for the correction", "known_error": "Twenty-nine levels of Ti to Cu, nearly all in tetrahedral semiconductors, were 0.2 eV from measured ones on average, but both in gaps of over 3.5 eV were 0.8 too high; formation energies were 0.5 eV off for Schottky and Frenkel pairs, nearly all in halides, and a like calculation of neutral oxygen vacancies was 0.8 eV off."}, "notes": ["Charges from +2 to −2 were calculated, in a supercell of 48 atoms whose images lie 9.8 Å apart. There, at one mean-value k-point, away from Γ, VASP relaxed 21 defect structures with PBEsol, and then, with r²SCAN, the best at each charge that the defect held. A relaxation stops, often at its first step in the second functional, once it is predicted to gain under 4 meV more in the first or 8 meV in the second, and that gain is counted. One that runs out of steps may have up to 50 meV left. The size correction (after Kumagai and Oba) uses a static permittivity of 10.1 to 10.5 by axis.", "Where Ni has a partly filled d or f shell, its levels are less sure, since r²SCAN misplaces such a shell.", "The remaining notes are on the crystal's structure and ground state.", "The gap in r²SCAN is typically 20 to 30% too narrow, by our tests."], "caution": "Some of these results are doubtful; see the notes after them.", "values": {"host_band_gap_eV": 1.71, "stable_charges": [1, 0, -1], "transition_levels": [{"charges": "+1/0", "above_valence_band_eV": 0.23, "below_conduction_band_eV": 1.48}, {"charges": "0/-1", "above_valence_band_eV": 1.1, "below_conduction_band_eV": 0.61}], "formation_energy_with_fermi_level_at_valence_band_top_eV": {"+2": 1.23, "+1": 0.82, "0": 1.05, "-1": 2.16, "-2": 4.02}, "formation_energy_with_fermi_level_in_mid_gap_eV": 1.05, "growth_for_these_energies": {"favours_the_defect": "most", "chemical_potentials_from_elements_at_0_K_eV": {"Ni": -0.72, "Be": -0.84}, "in_equilibrium_with": ["solid BeSiP₂ from the Materials Project", "solid NiAs₂ from the Materials Project", "solid SiAs₂ from the Materials Project", "solid NiSi from the Materials Project"]}, "unpaired_electrons": {"+1": 3, "0": 2, "-1": 1}, "capture_of_a_carrier": {"charge_before": -1, "captures": "hole", "zero_phonon_line_eV": 1.1, "relaxation_energy_eV": 0.14, "mean_phonon_energy_meV": 36, "huang_rhys_factor": 4.0, "classical_barrier_to_nonradiative_capture_eV": 1.59, "emission_peak_if_radiative_eV": 0.96, "emission_width_at_300_K_eV": 0.22}}, "structure": {"cell": {"a": 7.39, "b": 7.39, "c": 6.372, "beta": 125.22}, "sites": [["Be", "4a", 0, 0.133, 0], ["Si", "4a", 0.0134, 0.3807, 0.4999], ["As", "4a", 0.1241, 0.1164, 0.7501], ["P", "4a", 0.1392, 0.3685, 0.2499]], "relaxed_in": "r²SCAN", "starting_structure": "a calculated one from the Open Quantum Materials Database"}, "ground_state": {"method": "r²SCAN", "program": "our DFT code", "energy_above_hull_meV_per_atom": 4, "magnetic_order": "none"}, "notes_on_the_results": {"notes": ["Aligned by the mean electrostatic potential, HSE06's valence-band top lies 0.28 eV below r²SCAN's, and its conduction-band bottom 0.08 eV above r²SCAN's, whose gap is 1.35 eV with the supercell's settings. Unless it is said below, a deep level stays put while those edges move, so its depth changes by that edge's shift.", "At a charge of 0, with two unpaired electrons and 70% of the atoms' spin on one Ni, it has 2 P at 2.22 Å and 2 As at 2.34 Å, where Be had 2 P at 2.18 Å and 2 As at 2.25 Å. At a charge of −1, with one unpaired electron and 77% of the atoms' spin on one Ni, it has 2 P at 2.18 Å and 2 As at 2.32 Å, where Be had 2 P at 2.18 Å and 2 As at 2.25 Å. At a charge of +1, with three unpaired electrons and 56% of the atoms' spin on one Ni, it has 2 P at 2.23 Å and 2 As at 2.33 Å, where Be had 2 P at 2.18 Å and 2 As at 2.25 Å.", "These energies put the crystal 4 meV per atom above its competing phases of other formulas, which is within the functional's error, so it is taken as level with them, which narrows the chemical potentials' range or fixes them.", "At a charge of −1 the defect can capture a hole from the valence-band top, which frees 1.10 eV. The atoms then move, by 1.6 amu^½ Å in mass-weighted distance, and give 0.14 eV to phonons, so the emission peaks at 0.96 eV. Of that relaxation, 0.02 eV is the correction for the cell's size, mostly for the ions' polarisation beyond it. The motion and its forces are only those within the cell. By the forces that set off that motion, the phonons' mean energy is 36 meV, and so the Huang–Rhys factor is 4.0. That makes the band 0.17 eV wide at half its height in the cold, and 0.22 eV at 300 K. The two states' parabolas cross 1.6 eV up, which is the classical barrier to capture without light. Any error in HSE06's gap passes into these energies. Stiff modes rule the phonons' mean energy, so the Huang–Rhys factor is a lower bound. This isn't the light of a transition within Ni's own d or f shells, which wasn't calculated. In our tests in GaN, this method's emission peaks were 0.15 to 0.9 eV too low.", "At a charge of +2, where it isn't stable, the last carriers may be the band's own, which only so small a cell holds near the defect. The level (+1/0) lies inside r²SCAN's own valence band, and would leave the gap if it moved with that edge to HSE06's. An electron that might trap itself beside it wasn't sought. Only the nearest neighbours are listed, so longer bonds may be left out."]}, "run_times": {"this_property": ["Our DFT code, r²SCAN single point (8 atoms, 75 k-points): 9 s on 4 vCPUs (AMD EPYC).", "Our DFT code, HSE06 single point with band energies, 2 runs (8 atoms, 5×5×5 k-mesh): 47 s (bands at 1 k-point) and 58 s (bands at 2 k-points) on 16 vCPUs (AMD EPYC).", "Our DFT code, r²SCAN single point with band energies (8 atoms, 128 k-points, bands at 4 k-points): 12 s on 4 vCPUs (AMD EPYC).", "Our DFT code, r²SCAN DFPT Γ-point phonons, permittivity and Born charges with their ground state (8 atoms, 147 k-points, 686-point k-mesh for the density and further k-points of its own for the field's response): 75 s on 16 vCPUs (AMD EPYC).", "pydefect, finite-size charge corrections, 23 runs: 2 to 3 s each on 4 vCPUs, summing to 48 s.", "Its runs, timed or not, include those on the perfect crystal, and any on an element, but not those behind its hull of competing phases."]}}